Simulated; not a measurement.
{"material": "amorphous SiO₂/largely crystalline HfO₂ with an oxide layer of 50% B and 50% Bi", "family": "dipole layers between amorphous silica and largely crystalline hafnia", "design": {"dopant": "Bi", "codopant": "B", "share": 50}, "added_cations_1e14_per_cm2": {"B": 3.63, "Bi": 3.63}, "method": "Learned potentials made this structure. NEP89 quenched the two films, and PET-MAD relaxed them, and then, with every mass set to 25 u, melted the middle of the stack at 5000 K, held it at 3200 K for 4.5 ps, cooled it to 1400 K in 9 ps and then to 100 K, and relaxed it. r²SCAN at 500 eV (PAW, Γ point, dipole correction) then relaxed it for up to 12 steps, towards 0.12 eV/Å. Atoms tagged 0 stayed where the potentials put them, and those tagged 2 moved as one body. The undoped stacks' and crystalline oxides' values were calculated beforehand in the DFT code, with the same PAW files. A threshold shift is the vacuum step of a blank, which is the same stack with a layer of HfO₂, less this stack's.", "check_against_measurements": "This method missed its check: for six elements, differences between mean shifts were 0.32 V off, where 0.25 was allowed and predicting no change gives 0.44. That supports a large change's direction, and not its size. The other quantities are unchecked. No measured shift was compared for B. No measured shift was compared for Bi.", "limits": "There is no silicon channel, gate metal or fixed charge, and the layer was put at the interface by hand. The potentials have no explicit long-range electrostatics. PET-MAD's energies favour large dipoles more than r²SCAN's do, so it probably exaggerates differences between layers. The slab's free faces can set its gap. The melt's height is fixed by an assumed volume for each oxide, which the added thickness mostly repeats.", "note": "This is one small glass. Its step scatters from glass to glass by 0.6 to 1.2 V, depending on the layer, so only the mean of many is a prediction. A state's shares are as the DFT code divides it among the atoms, and another division would give other shares.", "zero_of_the_shifts": "The blank only adds HfO₂ to HfO₂, which should shift nothing, yet its vacuum step lies 0.26 ± 0.05 V from that of the stack with no layer, for an unknown cause. So the zero of these shifts is unsure by about that much, and those from the blank were mostly more negative than the measured ones.", "threshold_shift_of_all_cells_V": {"mean": -0.601, "standard_error": 0.066, "cells": 128, "mean_from_the_stack_with_no_layer": -0.336}, "r2SCAN": {"vacuum_step_hafnia_less_silica_eV": -2.39, "slab_gap_eV": 3.874, "highest_filled_state_shares": {"O": 0.89, "Si": 0.02, "Hf": 0.01, "B": 0.0, "Bi": 0.08}, "lowest_empty_state_shares": {"O": 0.4, "Si": 0.0, "Hf": 0.6, "B": 0.0, "Bi": 0.0}, "threshold_shift_V": 0.004, "largest_force_left_eV_per_angstrom": 0.049, "dopants": {"B": {"effective_coordination_number": 2.96, "oxygen_bond_angstrom": 1.373, "share_of_its_oxygens_on_Si": 0.42, "share_of_its_oxygens_on_Hf": 0.5}, "Bi": {"effective_coordination_number": 3.25, "oxygen_bond_angstrom": 2.134, "share_of_its_oxygens_on_Si": 0.62, "share_of_its_oxygens_on_Hf": 0.31}}, "Si_O_Si_bridges": 40, "oxygens_on_one_Si": 16, "O_O_bonds": 0}, "structure_from_the_learned_potentials": {"cell_angstrom": [10.5, 10.5, 29.0], "elements": "O Si Si Si O O O Si O O O Si Si O Si O Si Si Si O Si O O Si O O O Si Si O O O O O Si O O Si O O Si O O O O Si O O Si O O O O Si O Si O O O Si Si O O Si O O O O O O O O Hf O O Hf O O O O Hf O O Hf Hf O Hf O O O Hf O Hf O O O O O Hf O Hf O O O Hf O O Hf O O Hf Hf O O Hf O O O O Hf Hf O O O O Hf O Hf O O Hf O O O Hf O O O Hf O Hf O O Hf O B O Bi O B O O Bi Bi Bi O O B O B O O O O", "tags": "11100011111001000110111001011001110001011000001100101011000001110010000121212211121221122211111221212111221211112122221122111122221211222222112111111111111111111111", "positions_angstrom": [[3.738, 3.725, 17.848], [4.142, 0.348, 12.546], [6.447, 7.376, 9.186], [1.159, 3.825, 5.912], [6.919, 7.622, 5.928], [6.469, 1.469, 6.149], [10.409, 4.162, 9.897], [9.415, 3.447, 10.984], [0.131, 8.528, 13.96], [5.8, 8.544, 10.191], [3.355, 8.497, 10.836], [8.874, 3.632, 6.237], [10.361, 4.846, 8.413], [3.001, 5.989, 11.26], [3.841, 4.795, 5.716], [1.033, 4.197, 7.499], [7.846, 0.888, 6.826], [8.268, 1.308, 9.786], [3.192, 9.942, 10.11], [4.77, 3.497, 5.317], [9.106, 0.766, 12.229], [9.846, 1.007, 9.69], [7.407, 5.699, 13.079], [8.081, 8.376, 6.811], [1.217, 0.791, 8.149], [8.168, 2.917, 10.048], [1.856, 8.238, 7.329], [2.569, 7.431, 11.804], [0.472, 10.482, 9.28], [8.982, 2.022, 6.531], [10.392, 9.069, 8.781], [8.667, 4.295, 14.501], [5.662, 8.621, 16.388], [2.93, 7.576, 13.376], [2.26, 1.358, 7.046], [3.602, 4.779, 7.315], [3.718, 9.927, 8.539], [7.556, 6.767, 11.838], [2.317, 4.683, 5.123], [7.817, 0.629, 11.185], [2.721, 3.569, 16.477], [7.567, 8.204, 8.371], [1.594, 2.268, 5.897], [10.159, 4.002, 5.286], [4.715, 6.122, 5.394], [6.066, 3.047, 6.2], [0.942, 3.41, 18.64], [2.769, 10.362, 13.249], [0.318, 7.854, 7.805], [0.245, 6.421, 8.579], [1.623, 10.226, 10.342], [8.157, 9.908, 6.27], [0.977, 7.707, 11.581], [4.162, 3.597, 8.257], [9.906, 2.179, 11.894], [4.888, 3.046, 14.155], [7.372, 3.883, 5.676], [3.384, 2.216, 7.858], [7.768, 0.681, 8.412], [3.17, 9.232, 7.163], [5.41, 7.195, 6.404], [4.178, 3.9, 9.814], [7.18, 6.371, 10.283], [10.27, 8.415, 12.376], [5.585, 6.609, 7.919], [2.811, 0.039, 6.27], [3.872, 0.673, 10.951], [9.612, 7.793, 6.684], [8.996, 4.578, 7.56], [4.389, 8.449, 6.472], [5.712, 3.369, 7.772], [4.653, 1.608, 13.402], [4.173, 0.017, 23.448], [4.834, 6.798, 18.386], [5.646, 0.018, 22.063], [0.508, 8.771, 18.611], [2.881, 8.775, 23.82], [8.166, 7.016, 21.869], [6.336, 5.293, 16.568], [6.241, 2.942, 15.027], [0.252, 1.485, 17.503], [8.169, 3.517, 21.87], [9.596, 8.684, 20.048], [4.173, 3.518, 23.451], [6.758, 5.27, 22.354], [1.863, 2.215, 16.563], [7.76, 3.598, 16.151], [5.641, 7.019, 22.061], [0.074, 1.767, 23.871], [0.074, 8.769, 23.873], [2.973, 0.047, 19.788], [4.176, 5.048, 19.987], [8.466, 3.684, 19.452], [6.848, 1.641, 20.236], [9.605, 5.404, 19.822], [2.92, 0.019, 21.862], [5.321, 8.766, 23.876], [1.755, 7.13, 18.284], [9.425, 3.517, 23.451], [1.987, 1.756, 20.303], [1.507, 5.272, 22.349], [9.829, 7.213, 17.591], [9.183, 4.393, 17.572], [5.305, 9.725, 12.372], [1.511, 1.77, 22.348], [0.389, 7.021, 22.058], [6.994, 5.305, 20.005], [6.761, 1.768, 22.356], [0.327, 0.15, 15.873], [9.502, 10.149, 18.061], [5.823, 8.596, 18.326], [5.515, 4.86, 18.439], [5.645, 3.519, 22.064], [1.782, 8.777, 20.257], [1.51, 8.77, 22.346], [0.394, 0.02, 22.057], [0.072, 5.269, 23.874], [5.319, 5.269, 23.877], [8.958, 7.534, 12.004], [2.683, 3.582, 19.719], [9.423, 7.018, 23.45], [8.171, 0.012, 21.87], [1.721, 5.355, 20.109], [4.173, 8.929, 19.445], [4.582, 1.294, 19.406], [8.369, 0.036, 19.697], [2.918, 3.52, 21.867], [9.428, 0.016, 23.45], [8.132, 5.27, 23.824], [8.134, 1.77, 23.825], [8.43, 7.018, 19.864], [2.878, 5.274, 23.82], [8.248, 7.308, 15.728], [9.998, 9.949, 11.925], [6.759, 8.768, 22.354], [2.914, 7.028, 21.864], [0.393, 3.52, 22.058], [2.882, 1.771, 23.819], [4.17, 7.02, 23.449], [5.322, 1.768, 23.876], [0.506, 5.312, 18.099], [7.567, 7.415, 18.018], [8.132, 8.768, 23.827], [3.204, 6.947, 19.708], [7.003, 8.687, 20.186], [5.918, 1.092, 19.361], [3.67, 3.481, 15.171], [2.074, 9.023, 14.68], [4.807, 4.136, 12.939], [8.548, 7.291, 17.025], [8.586, 0.857, 13.721], [1.758, 4.884, 16.566], [6.176, 6.944, 15.171], [8.801, 10.41, 15.543], [3.17, 3.986, 11.603], [1.603, 10.469, 18.297], [6.545, 0.144, 18.533], [5.774, 8.716, 11.584], [8.919, 1.909, 16.482], [8.426, 4.778, 13.283], [6.379, 7.757, 12.351], [9.346, 1.828, 19.389], [9.11, 4.573, 12.095], [6.899, 3.355, 18.185]]}, "structure_after_r2SCAN": {"cell_angstrom": [10.5, 10.5, 29.0], "elements": "O Si Si Si O O O Si O O O Si Si O Si O Si Si Si O Si O O Si O O O Si Si O O O O O Si O O Si O O Si O O O O Si O O Si O O O O Si O Si O O O Si Si O O Si O O O O O O O O Hf O O Hf O O O O Hf O O Hf Hf O Hf O O O Hf O Hf O O O O O Hf O Hf O O O Hf O O Hf O O Hf Hf O O Hf O O O O Hf Hf O O O O Hf O Hf O O Hf O O O Hf O O O Hf O Hf O O Hf O B O Bi O B O O Bi Bi Bi O O B O B O O O O", "tags": "11100011111001000110111001011001110001011000001100101011000001110010000121212211121221122211111221212111221211112122221122111122221211222222112111111111111111111111", "positions_angstrom": [[3.691, 3.294, 17.619], [4.11, 0.143, 12.516], [6.46, 7.329, 9.158], [1.159, 3.825, 5.912], [6.919, 7.622, 5.928], [6.469, 1.469, 6.149], [10.465, 4.101, 9.865], [9.496, 3.385, 10.966], [0.027, 8.348, 13.89], [5.785, 8.428, 10.211], [3.283, 8.372, 10.752], [8.874, 3.632, 6.237], [10.361, 4.846, 8.413], [2.882, 5.854, 11.188], [3.841, 4.795, 5.716], [1.033, 4.197, 7.499], [7.846, 0.888, 6.826], [8.266, 1.303, 9.779], [3.169, 9.851, 10.084], [4.77, 3.497, 5.317], [9.098, 0.699, 12.189], [9.846, 0.996, 9.69], [7.444, 5.478, 12.954], [8.081, 8.376, 6.811], [1.217, 0.791, 8.149], [8.196, 2.908, 10.08], [1.856, 8.238, 7.329], [2.483, 7.308, 11.718], [0.478, 10.478, 9.274], [8.982, 2.022, 6.531], [10.392, 9.069, 8.781], [8.685, 4.071, 14.409], [5.537, 8.187, 16.142], [2.839, 7.438, 13.288], [2.26, 1.358, 7.046], [3.602, 4.779, 7.315], [3.718, 9.927, 8.539], [7.523, 6.608, 11.759], [2.317, 4.683, 5.123], [7.804, 0.601, 11.159], [2.673, 3.162, 16.263], [7.567, 8.204, 8.371], [1.594, 2.268, 5.897], [10.159, 4.002, 5.286], [4.715, 6.122, 5.394], [6.066, 3.047, 6.2], [0.858, 2.961, 18.409], [2.714, 10.234, 13.217], [0.318, 7.854, 7.805], [0.245, 6.421, 8.579], [1.62, 10.219, 10.346], [8.157, 9.908, 6.27], [0.898, 7.619, 11.485], [4.162, 3.597, 8.257], [9.93, 2.102, 11.893], [4.884, 2.836, 13.997], [7.372, 3.883, 5.676], [3.384, 2.216, 7.858], [7.768, 0.681, 8.412], [3.17, 9.232, 7.163], [5.41, 7.195, 6.404], [4.186, 3.87, 9.818], [7.188, 6.262, 10.197], [10.2, 8.308, 12.295], [5.585, 6.609, 7.919], [2.811, 0.039, 6.27], [3.914, 0.515, 10.939], [9.612, 7.793, 6.684], [8.996, 4.578, 7.56], [4.389, 8.449, 6.472], [5.712, 3.369, 7.772], [4.679, 1.403, 13.296], [4.086, -0.453, 23.179], [4.75, 6.336, 18.141], [5.559, -0.452, 21.794], [0.423, 8.317, 18.359], [2.794, 8.304, 23.551], [8.079, 6.546, 21.599], [6.328, 4.895, 16.41], [6.228, 2.681, 14.858], [0.235, 1.085, 17.308], [8.082, 3.047, 21.6], [9.514, 8.23, 19.801], [4.087, 3.047, 23.181], [6.671, 4.8, 22.085], [1.874, 1.776, 16.369], [7.773, 3.193, 15.964], [5.554, 6.548, 21.791], [-0.012, 1.297, 23.602], [-0.013, 8.298, 23.604], [2.897, -0.419, 19.523], [4.11, 4.59, 19.763], [8.414, 3.229, 19.246], [6.75, 1.151, 19.973], [9.545, 4.958, 19.637], [2.833, -0.452, 21.593], [5.234, 8.296, 23.607], [1.683, 6.693, 18.031], [9.338, 3.047, 23.182], [1.908, 1.291, 20.028], [1.42, 4.802, 22.08], [9.726, 6.758, 17.36], [9.125, 3.991, 17.393], [5.24, 9.48, 12.418], [1.424, 1.299, 22.078], [0.303, 6.55, 21.789], [6.928, 4.854, 19.772], [6.674, 1.297, 22.087], [0.321, -0.174, 15.648], [9.426, 9.696, 17.798], [5.726, 8.138, 18.063], [5.469, 4.402, 18.206], [5.558, 3.048, 21.794], [1.691, 8.323, 19.997], [1.423, 8.3, 22.077], [0.308, -0.451, 21.788], [-0.015, 4.799, 23.604], [5.232, 4.799, 23.607], [8.859, 7.472, 11.934], [2.628, 3.118, 19.459], [9.336, 6.548, 23.181], [8.085, -0.459, 21.601], [1.656, 4.894, 19.832], [4.086, 8.456, 19.216], [4.499, 0.819, 19.109], [8.286, -0.432, 19.429], [2.831, 3.05, 21.597], [9.341, -0.455, 23.18], [8.045, 4.8, 23.555], [8.047, 1.3, 23.556], [8.359, 6.556, 19.601], [2.791, 4.804, 23.55], [8.146, 6.921, 15.482], [9.963, 9.86, 11.891], [6.672, 8.298, 22.084], [2.827, 6.557, 21.595], [0.306, 3.05, 21.789], [2.795, 1.3, 23.55], [4.084, 6.55, 23.18], [5.235, 1.297, 23.607], [0.442, 4.884, 17.882], [7.477, 7.0, 17.776], [8.045, 8.297, 23.557], [3.137, 6.489, 19.449], [6.917, 8.232, 19.933], [5.837, 0.618, 19.07], [3.625, 3.207, 14.973], [2.003, 8.878, 14.623], [4.82, 3.977, 12.837], [8.448, 6.869, 16.774], [8.565, 0.765, 13.68], [1.673, 4.442, 16.36], [6.062, 6.492, 14.947], [8.808, 10.003, 15.292], [3.124, 3.865, 11.554], [1.531, 10.002, 18.041], [6.47, -0.319, 18.243], [5.716, 8.509, 11.598], [8.908, 1.501, 16.329], [8.513, 4.627, 13.213], [6.283, 7.491, 12.331], [9.279, 1.363, 19.208], [9.305, 4.527, 12.088], [6.861, 2.898, 17.972]]}, "run_times": ["melt and quench of 2 cells with the learned potential PET-MAD, 64 runs (164 atoms): 2,165 to 8,249 s each on 4 vCPUs (AMD EPYC, Intel Xeon).", "r²SCAN relaxation, 128 runs (164 atoms): 113 to 926 s each on 16 vCPUs (AMD EPYC, Intel Xeon).", "HSE06 single point, 4 runs (164 atoms): 850 to 1,168 s each on 16 vCPUs (Intel Xeon)."]}